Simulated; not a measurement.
{"material": "amorphous SiO₂/largely crystalline HfO₂ with an oxide layer of 50% Ba and 50% Te", "family": "dipole layers between amorphous silica and largely crystalline hafnia", "design": {"dopant": "Te", "codopant": "Ba", "share": 50}, "added_cations_1e14_per_cm2": {"Ba": 3.63, "Te": 3.63}, "method": "Learned potentials made this structure. NEP89 quenched the two films, and PET-MAD relaxed them, and then, with every mass set to 25 u, melted the middle of the stack at 5000 K, held it at 3200 K for 4.5 ps, cooled it to 1400 K in 9 ps and then to 100 K, and relaxed it. r²SCAN at 500 eV (PAW, Γ point, dipole correction) then relaxed it for up to 12 steps, towards 0.12 eV/Å. Atoms tagged 0 stayed where the potentials put them, and those tagged 2 moved as one body. The undoped stacks' and crystalline oxides' values were calculated beforehand in the DFT code, with the same PAW files. A threshold shift is the vacuum step of a blank, which is the same stack with a layer of HfO₂, less this stack's.", "check_against_measurements": "This method missed its check: for six elements, differences between mean shifts were 0.32 V off, where 0.25 was allowed and predicting no change gives 0.44. That supports a large change's direction, and not its size. The other quantities are unchecked. No measured shift was compared for Ba. No measured shift was compared for Te.", "limits": "There is no silicon channel, gate metal or fixed charge, and the layer was put at the interface by hand. The potentials have no explicit long-range electrostatics. PET-MAD's energies favour large dipoles more than r²SCAN's do, so it probably exaggerates differences between layers. The slab's free faces can set its gap. The melt's height is fixed by an assumed volume for each oxide, which the added thickness mostly repeats.", "note": "This is one small glass. Its step scatters from glass to glass by 0.6 to 1.2 V, depending on the layer, so only the mean of many is a prediction. A state's shares are as the DFT code divides it among the atoms, and another division would give other shares.", "zero_of_the_shifts": "The blank only adds HfO₂ to HfO₂, which should shift nothing, yet its vacuum step lies 0.26 ± 0.05 V from that of the stack with no layer, for an unknown cause. So the zero of these shifts is unsure by about that much, and those from the blank were mostly more negative than the measured ones.", "threshold_shift_of_all_cells_V": {"mean": -1.042, "standard_error": 0.08, "cells": 127, "mean_from_the_stack_with_no_layer": -0.766}, "r2SCAN": {"vacuum_step_hafnia_less_silica_eV": -0.902, "slab_gap_eV": 3.877, "highest_filled_state_shares": {"O": 0.94, "Si": 0.04, "Hf": 0.0, "Ba": 0.01, "Te": 0.0}, "lowest_empty_state_shares": {"O": 0.49, "Si": 0.01, "Hf": 0.07, "Ba": 0.02, "Te": 0.42}, "threshold_shift_V": -0.874, "largest_force_left_eV_per_angstrom": 0.063, "dopants": {"Ba": {"effective_coordination_number": 5.48, "oxygen_bond_angstrom": 2.736, "share_of_its_oxygens_on_Si": 0.73, "share_of_its_oxygens_on_Hf": 0.36}, "Te": {"effective_coordination_number": 3.0, "oxygen_bond_angstrom": 1.911, "share_of_its_oxygens_on_Si": 0.18, "share_of_its_oxygens_on_Hf": 0.73}}, "Si_O_Si_bridges": 40, "oxygens_on_one_Si": 16, "O_O_bonds": 0}, "structure_from_the_learned_potentials": {"cell_angstrom": [10.5, 10.5, 30.0], "elements": "O O Si O Si Si Si O O O O Si O O O O O O O Si O Si O Si O Si Si O O Si O Si O O O O O Si O O Si O Si Si O O Si O O O O Si Si O O O Si O Si O O O O O O O O Si O Si Si O O O O O Hf O O Hf Hf Hf O O Hf O O O O O Hf O O Hf Hf Hf Hf O O O O O Hf O Hf O O O Hf O O O O O O O Hf Hf Hf Hf Hf O Hf Hf O O O O O O Hf O O Hf O O O Hf O O Hf O O O Ba O O Ba Ba O Te Ba O O O Te O Te O O O O Te O", "tags": "10101110010010010110101010010010010000111011101000000100111001110110001011212111111121122221121212111121122121122222111111212111111121111221111111111111111111111111", "positions_angstrom": [[3.531, 1.214, 9.797], [4.858, 1.587, 7.493], [5.088, 6.971, 9.312], [4.294, 5.002, 6.572], [8.803, 2.328, 13.299], [1.979, 1.122, 17.45], [6.42, 6.471, 16.037], [9.667, 4.363, 5.976], [8.791, 8.791, 8.119], [0.825, 1.428, 16.355], [9.619, 6.216, 7.639], [8.195, 3.984, 6.597], [3.413, 6.668, 12.727], [8.882, 0.385, 5.025], [7.023, 5.058, 6.241], [8.928, 1.838, 14.832], [2.601, 3.229, 5.76], [2.124, 2.404, 18.399], [7.774, 2.478, 10.39], [2.325, 1.642, 5.861], [0.988, 5.459, 12.226], [7.65, 1.052, 5.871], [1.966, 5.789, 14.673], [9.894, 7.629, 8.376], [1.851, 10.236, 18.269], [5.708, 5.776, 6.828], [1.197, 8.036, 6.1], [6.023, 5.886, 12.548], [0.794, 8.129, 7.697], [0.125, 5.529, 6.546], [5.123, 9.328, 12.108], [8.999, 10.402, 8.125], [2.305, 1.253, 7.464], [6.849, 10.352, 14.796], [0.942, 1.291, 5.118], [7.701, 0.554, 7.423], [5.988, 5.991, 8.416], [3.509, 1.893, 8.371], [7.156, 10.393, 10.88], [5.834, 8.34, 9.722], [7.393, 6.147, 11.733], [0.524, 9.231, 5.247], [6.316, 8.983, 11.14], [1.842, 6.481, 13.238], [7.213, 2.631, 13.275], [8.339, 3.732, 8.194], [4.456, 5.589, 12.064], [3.242, 3.494, 8.38], [4.696, 9.592, 6.937], [5.389, 7.23, 6.167], [7.774, 2.646, 5.818], [4.857, 0.524, 6.236], [4.173, 8.086, 6.844], [9.78, 4.267, 10.472], [3.883, 7.493, 8.338], [3.593, 0.827, 5.252], [8.326, 3.939, 9.807], [3.145, 0.915, 20.456], [10.049, 4.8, 12.007], [1.544, 5.079, 7.206], [6.196, 0.616, 5.337], [9.107, 1.083, 12.214], [7.382, 5.134, 10.432], [10.255, 7.579, 9.93], [0.556, 6.672, 5.479], [9.341, 0.476, 9.607], [8.84, 5.863, 12.444], [10.387, 0.167, 5.605], [2.803, 8.039, 5.984], [2.924, 4.26, 6.975], [8.352, 0.986, 10.771], [10.269, 0.291, 7.215], [5.073, 2.716, 21.716], [8.475, 1.004, 22.244], [6.109, 4.46, 23.152], [6.017, 2.846, 16.668], [1.834, 6.206, 24.128], [2.917, 4.497, 20.405], [7.585, 5.324, 15.559], [1.794, 6.064, 19.668], [5.49, 6.097, 19.275], [7.678, 9.505, 16.557], [1.221, 7.948, 12.986], [8.487, 7.844, 22.162], [9.52, 0.957, 23.906], [7.786, 1.06, 16.938], [5.957, 0.814, 19.237], [6.108, 0.959, 23.159], [8.306, 2.707, 24.253], [3.164, 7.958, 24.09], [6.997, 6.212, 22.533], [5.798, 8.187, 19.618], [5.06, 6.21, 21.467], [1.835, 9.703, 24.132], [3.987, 7.942, 22.241], [6.998, 2.708, 22.534], [1.863, 2.664, 20.328], [8.304, 6.201, 24.249], [5.688, 9.491, 17.167], [7.522, 6.144, 20.375], [3.689, 6.252, 18.418], [1.301, 5.941, 17.722], [9.521, 4.458, 23.893], [2.15, 8.063, 16.086], [6.618, 2.626, 18.523], [3.16, 0.955, 24.079], [0.083, 2.699, 23.19], [5.707, 4.132, 19.325], [6.998, 9.709, 22.537], [8.514, 4.501, 22.132], [2.686, 6.229, 22.32], [8.303, 9.703, 24.259], [0.082, 6.205, 23.193], [0.082, 9.703, 23.201], [6.107, 7.959, 23.16], [0.795, 4.452, 24.966], [4.033, 4.461, 22.227], [4.131, 0.978, 22.261], [9.233, 0.672, 20.344], [8.945, 4.502, 20.108], [6.719, 1.784, 15.147], [10.279, 9.305, 20.144], [9.52, 7.958, 23.902], [8.721, 7.938, 20.007], [3.162, 4.459, 24.078], [2.482, 7.913, 20.285], [3.305, 1.084, 16.417], [2.569, 9.624, 22.26], [0.631, 1.084, 20.929], [10.153, 6.428, 19.895], [2.926, 5.945, 16.433], [5.017, 9.704, 21.697], [0.794, 0.958, 24.975], [9.552, 2.17, 16.838], [3.427, 3.953, 16.201], [7.863, 2.651, 20.463], [10.025, 6.891, 15.678], [1.834, 2.704, 24.126], [0.793, 7.952, 24.973], [7.77, 9.732, 20.624], [1.732, 9.857, 20.305], [2.641, 2.74, 22.291], [0.318, 3.955, 20.167], [9.731, 1.349, 18.611], [4.541, 8.988, 14.608], [9.775, 9.469, 15.882], [4.409, 6.17, 10.506], [5.045, 1.943, 11.614], [9.312, 8.547, 13.461], [8.436, 3.691, 18.159], [3.124, 2.505, 15.082], [1.997, 8.561, 10.404], [8.43, 8.446, 18.099], [4.841, 6.438, 15.644], [7.423, 7.803, 11.598], [9.113, 5.479, 16.774], [4.744, 1.827, 14.348], [0.421, 8.226, 16.867], [4.051, 4.098, 12.262], [10.033, 4.044, 16.062], [7.075, 7.843, 15.444], [6.55, 6.326, 17.634], [4.97, 9.731, 18.901], [9.85, 3.499, 12.949]]}, "structure_after_r2SCAN": {"cell_angstrom": [10.5, 10.5, 30.0], "elements": "O O Si O Si Si Si O O O O Si O O O O O O O Si O Si O Si O Si Si O O Si O Si O O O O O Si O O Si O Si Si O O Si O O O O Si Si O O O Si O Si O O O O O O O O Si O Si Si O O O O O Hf O O Hf Hf Hf O O Hf O O O O O Hf O O Hf Hf Hf Hf O O O O O Hf O Hf O O O Hf O O O O O O O Hf Hf Hf Hf Hf O Hf Hf O O O O O O Hf O O Hf O O O Hf O O Hf O O O Ba O O Ba Ba O Te Ba O O O Te O Te O O O O Te O", "tags": "10101110010010010110101010010010010000111011101000000100111001110110001011212111111121122221121212111121122121122222111111212111111121111221111111111111111111111111", "positions_angstrom": [[3.569, 1.234, 9.797], [4.858, 1.587, 7.493], [5.094, 6.975, 9.308], [4.294, 5.002, 6.572], [8.802, 2.181, 13.354], [1.998, 0.802, 17.515], [6.452, 6.196, 16.092], [9.667, 4.363, 5.976], [8.791, 8.791, 8.119], [0.863, 1.116, 16.398], [9.619, 6.216, 7.639], [8.195, 3.984, 6.597], [3.369, 6.499, 12.747], [8.882, 0.385, 5.025], [7.023, 5.058, 6.241], [8.969, 1.608, 14.853], [2.601, 3.229, 5.76], [2.104, 2.086, 18.464], [7.736, 2.413, 10.393], [2.325, 1.642, 5.861], [0.969, 5.299, 12.255], [7.65, 1.052, 5.871], [2.018, 5.484, 14.722], [9.894, 7.629, 8.376], [1.869, 9.907, 18.319], [5.708, 5.776, 6.828], [1.197, 8.036, 6.1], [6.008, 5.82, 12.551], [0.794, 8.129, 7.697], [0.125, 5.529, 6.546], [5.142, 9.207, 12.16], [8.999, 10.402, 8.125], [2.305, 1.253, 7.464], [6.859, 10.111, 14.854], [0.942, 1.291, 5.118], [7.701, 0.554, 7.423], [5.988, 5.991, 8.416], [3.509, 1.893, 8.371], [7.153, 10.329, 10.92], [5.86, 8.324, 9.727], [7.385, 6.065, 11.739], [0.524, 9.231, 5.247], [6.331, 8.911, 11.172], [1.829, 6.248, 13.339], [7.21, 2.455, 13.352], [8.339, 3.732, 8.194], [4.46, 5.496, 12.033], [3.242, 3.494, 8.38], [4.696, 9.592, 6.937], [5.389, 7.23, 6.167], [7.774, 2.646, 5.818], [4.857, 0.524, 6.236], [4.173, 8.086, 6.844], [9.748, 4.157, 10.509], [3.883, 7.493, 8.338], [3.593, 0.827, 5.252], [8.3, 3.871, 9.814], [3.174, 0.591, 20.511], [10.012, 4.668, 12.048], [1.544, 5.079, 7.206], [6.196, 0.616, 5.337], [9.121, 1.004, 12.209], [7.36, 5.071, 10.431], [10.221, 7.507, 9.93], [0.556, 6.672, 5.479], [9.322, 0.455, 9.61], [8.82, 5.758, 12.462], [10.387, 0.167, 5.605], [2.803, 8.039, 5.984], [2.924, 4.26, 6.975], [8.338, 0.932, 10.785], [10.269, 0.291, 7.215], [5.123, 2.388, 21.771], [8.513, 0.681, 22.31], [6.151, 4.134, 23.211], [6.073, 2.593, 16.738], [1.876, 5.881, 24.187], [2.996, 4.162, 20.457], [7.625, 5.076, 15.593], [1.806, 5.705, 19.729], [5.527, 5.772, 19.339], [7.694, 9.244, 16.627], [1.183, 7.712, 13.151], [8.522, 7.526, 22.216], [9.561, 0.632, 23.965], [7.836, 0.803, 16.965], [6.029, 0.499, 19.277], [6.149, 0.634, 23.218], [8.347, 2.382, 24.312], [3.205, 7.632, 24.149], [7.039, 5.886, 22.592], [5.899, 7.867, 19.673], [5.104, 5.891, 21.523], [1.876, 9.378, 24.191], [4.03, 7.616, 22.315], [7.039, 2.383, 22.593], [1.913, 2.349, 20.399], [8.345, 5.876, 24.308], [5.721, 9.2, 17.252], [7.555, 5.821, 20.435], [3.731, 5.963, 18.481], [1.334, 5.582, 17.785], [9.563, 4.132, 23.952], [2.169, 7.763, 16.163], [6.69, 2.326, 18.585], [3.201, 0.63, 24.138], [0.124, 2.374, 23.249], [5.771, 3.819, 19.389], [7.039, 9.384, 22.596], [8.56, 4.179, 22.187], [2.731, 5.906, 22.382], [8.344, 9.378, 24.318], [0.123, 5.88, 23.252], [0.123, 9.378, 23.26], [6.148, 7.634, 23.219], [0.836, 4.127, 25.025], [4.082, 4.133, 22.291], [4.168, 0.654, 22.323], [9.26, 0.377, 20.403], [9.012, 4.22, 20.175], [6.742, 1.548, 15.2], [10.29, 8.998, 20.202], [9.561, 7.632, 23.961], [8.72, 7.64, 20.055], [3.203, 4.134, 24.137], [2.45, 7.581, 20.33], [3.342, 0.812, 16.502], [2.614, 9.293, 22.317], [0.654, 0.785, 20.98], [10.148, 6.121, 19.926], [2.955, 5.679, 16.515], [5.062, 9.376, 21.732], [0.836, 0.632, 25.034], [9.602, 1.898, 16.89], [3.456, 3.676, 16.298], [7.925, 2.324, 20.524], [10.066, 6.62, 15.731], [1.875, 2.379, 24.185], [0.835, 7.626, 25.032], [7.789, 9.432, 20.692], [1.744, 9.523, 20.369], [2.696, 2.412, 22.356], [0.413, 3.719, 20.241], [9.74, 1.053, 18.656], [4.588, 8.723, 14.675], [9.82, 9.204, 15.957], [4.394, 6.203, 10.515], [5.025, 1.759, 11.685], [9.304, 8.415, 13.521], [8.509, 3.422, 18.241], [3.133, 2.236, 15.197], [2.019, 8.066, 10.553], [8.455, 8.2, 18.156], [4.872, 6.167, 15.7], [7.427, 7.718, 11.609], [9.145, 5.214, 16.807], [4.75, 1.62, 14.434], [0.436, 7.948, 16.925], [4.095, 3.99, 12.125], [10.046, 3.772, 16.099], [7.094, 7.587, 15.512], [6.583, 6.026, 17.688], [5.046, 9.411, 19.002], [9.802, 3.396, 13.02]]}, "run_times": ["melt and quench of 2 cells with the learned potential PET-MAD, 64 runs (164 atoms): 2,436 to 5,922 s each on 4 vCPUs (AMD EPYC, Intel Xeon).", "r²SCAN relaxation, 127 runs (164 atoms): 134 to 1,048 s each on 16 vCPUs (AMD EPYC, Intel Xeon).", "HSE06 single point, 4 runs (164 atoms): 400 to 877 s each on 16 vCPUs (AMD EPYC, Intel Xeon)."]}